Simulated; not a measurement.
{"formula": "Na2Ag2ThS4", "space_group": "C2/m", "property": "orbital make-up of the electronic states", "method": {"name": "r²SCAN, with Löwdin's projections of the states", "program": "our DFT code", "known_error": "In our tests on 61 crystals, our DFT code and VASP agreed within 0.05 eV on a centre and 1 point on a share nine times in ten, but another choice of orbitals often changes a share by 10 to 60% of itself, and typically moves a centre by 0.1 eV, or by 0.3 for an early metal's d and 0.7 for a metal's p."}, "notes": ["Our DFT code projects the states on free atoms' orbitals, made orthogonal by Löwdin's method, and our own script averages over energy, so counts and shares are approximate.", "A shell's centre is the mean energy of the middle 80% of its filled states, over all its element's atoms, and its marks are the means around their 10% and 90% points. Its count includes its share of the bonds, so a formally empty shell has one too.", "Energies are from the valence-band top, and states are counted down to −12 eV, or −17 for Th 6d and S 3p. A shell may have gaps between its marks, so its centre is a mean and needn't be a level. Weight in a distant band can pull a mark far out, and the centre too.", "The shares of the highest filled and the lowest empty state are means over any states that are degenerate with them. Those within 0.3 eV can differ, since a flatter band nearby can outweigh that state.", "In reality the 5f states of Th are much changed by spin–orbit coupling and by correlation, which are left out, so their figures are only a rough guide.", "The d shell of Th is wide enough to take in part of the neighbours' states, so its weight in the filled states can be too high.", "The f shell of Th is empty in the free atom, so its count is mixed in from other states, and its weight in the filled states depends much on the projection.", "r²SCAN puts the empty f levels of Th too low, so their share of the lowest empty states can be too high.", "These states are calculated without spin–orbit coupling, which would split Th 5f and Th 6d.", "The remaining notes are on the crystal's structure and ground state.", "r²SCAN puts Cu's and Ag's filled d levels too high, so such a compound's gap is typically 0.6 to 1.1 eV too narrow, and can close."], "caution": "Some of these results are doubtful; see the notes after them.", "structure": {"cell": {"a": 15.14, "b": 4.1, "c": 7.659, "beta": 118.69}, "sites": [["Na", "4i", 0.1536, 0, 0.549], ["Ag", "4i", 0.3239, 0, 0.0388], ["Th", "2a", 0, 0, 0], ["S", "4i", 0.2112, 0, 0.2123], ["S", "4i", 0.4879, 0, 0.7383]], "relaxed_in": "r²SCAN", "starting_structure": "a calculated one from the Alexandria database"}, "values": {"filled_shells": {"Ag 4d": {"electrons_per_atom": 9.8, "centre_eV": -3.49, "lower_mark_eV": -4.5, "upper_mark_eV": -1.4}, "Th 6d": {"electrons_per_atom": 2.3, "centre_eV": null, "lower_mark_eV": null, "upper_mark_eV": -1.4}, "Th 5f": {"electrons_per_atom": 0.7, "centre_eV": -1.47, "lower_mark_eV": -5.0, "upper_mark_eV": -0.5}, "S 3p": {"electrons_per_atom": 4.8, "centre_eV": -2.21, "lower_mark_eV": -4.2, "upper_mark_eV": -0.6}}, "shares_within_0.3_eV_of_the_valence_band_top_percent": {"S 3p": 71, "Ag 4d": 23, "Th 6d": 2, "Th 5f": 2, "the rest": 2}, "shares_within_0.3_eV_of_the_conduction_band_bottom_percent": {"Th 6d": 25, "S 3p": 12, "Th 5f": 3, "Ag 4d": 1, "the rest": 59}, "shares_of_the_highest_filled_state_percent": {"S 3p": 75, "Ag 4d": 21, "Th 5f": 4, "the rest": 1}, "shares_of_the_lowest_empty_state_percent": {"S 3p": 10, "Th 6d": 5, "Ag 4d": 1, "the rest": 85}}, "ground_state": {"method": "r²SCAN", "program": "our DFT code", "energy_above_hull_meV_per_atom": 48, "magnetic_order": "none"}, "notes_on_the_results": {"notes": ["Part of Th 6d lies far down, among the s bands, which pull its lower mark down to −12.1 eV, and can pull its centre too, which comes out at −3.88 eV, so neither is given as a value.", "The rest of the states lies in shells that aren't named, such as most elements' outer s, or in no orbital, as between the atoms. At the conduction-band bottom it is so large that the named shells are a poor description. Most metals' empty p shells aren't projected on, so their neighbours' counts and shares take in part of that weight."]}, "run_times": {"this_property": ["Our DFT code, r²SCAN single point with density of states (9 atoms, 196 k-points, 1,764-point k-mesh for the density of states): 46 s on 16 vCPUs (Intel Xeon)."]}}